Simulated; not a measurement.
{"formula": "Sc6Ni5", "space_group": "Immm", "property": "surface energy and work function", "of": {"face": "(0 0 1)", "terminations": ["Sc2Ni, with Sc2Ni at 2.19 Å and Ni at 2.36 Å beneath it as cut", "Sc2Ni, with Ni at 0.17 Å beneath it as cut"]}, "method": {"name": "r²SCAN on a slab", "program": "dft", "known_error": "In our r²SCAN tests, work functions were 0.2 eV too low on average and up to 0.7 (37 faces of 16 crystals), and five elements' mean surface energies within 21% of measurement; compounds' are untested."}, "notes": ["The slab has no spin, so any moment that Ni would take up at the face is left out.", "The surface stress is rough: in our test on one face of a metal, it went from 0.8 to 1.9 N/m with the mesh and the thickness.", "The cut breaks 21.6 Sc–Ni (2.71 to 2.83 Å), 14.4 Sc–Sc (3.09 Å) and 7.2 Ni–Ni (3.10 Å) bonds per nm², for the two new faces together.", "The slab's two sides differ, so its energy and stress are their means, and any pair of numbers is in the order of the terminations.", "The slab is bare and stoichiometric. A learned potential (PET-OMat) chose its cut and starting positions, from which r²SCAN relaxed it, with its middle held. A reconstruction may have been missed, and no other thickness was tried."], "values": {"mean_surface_energy_J_per_m2": 1.36, "work_function_eV": [3.34, 3.55], "mean_tensile_surface_stress_averaged_over_directions_N_per_m": 1.2, "outer_atoms_move_out_from_slab_middle_A": [{"Sc": -0.01, "Ni": -0.27}, {"Ni": -0.28, "Sc": 0.04}]}, "structure": {"cell": {"a": 4.388, "b": 6.329, "c": 13.263}, "sites": [["Sc", "4g", 0, 0.2523, 0], ["Sc", "8l", 0, 0.2463, 0.3356], ["Ni", "2b", 0, 0.5, 0.5], ["Ni", "4i", 0, 0, 0.1655], ["Ni", "4j", 0.5, 0, 0.3221]], "relaxed_in": "r²SCAN", "starting_structure": "a calculated one from the Alexandria database", "slab": {"atoms": 22, "thickness_A": 13.3, "surface_cell": {"a": 4.39, "b": 6.33, "gamma": 90.0}}}, "ground_state": {"method": "r²SCAN", "program": "dft", "energy_above_hull_meV_per_atom": 31, "magnetic_order": "none"}, "notes_on_the_results": {"notes": ["Another cut of this face gives 1.28 J/m²."]}, "run_times": {"this_property": ["The learned potential PET-OMat, first guess at the structure, which DFT may not use (11 atoms): 8 s on 4 vCPUs (Intel Xeon).", "The learned potential PET-OMat, screening and relaxations of candidate slabs, 3 runs (at most 112 atoms): from 40 s (1 face) to 4.6 min (15 faces) on 16 vCPUs, summing to 6.2 min.", "r²SCAN relaxation in a fixed cell, 3 runs (cell with vacuum): from 30 s (22 atoms, 54 k-points, 4 steps) to 41 s (44 atoms, 27 k-points, 5 steps) on 16 vCPUs (AMD EPYC), summing to 1.8 min.", "r²SCAN single point, 4 runs: from 71 s (11 atoms, 1,350 k-points) to 3.6 min (22 atoms, 650 k-points) on 4 vCPUs, summing to 10 min.", "r²SCAN single point, 3 runs: from 47 s (22 atoms, 104 k-points, cell with vacuum) to 1.8 min (11 atoms, 1,170 k-points) on 16 vCPUs, summing to 3.4 min.", "r²SCAN relaxation in a fixed cell (55 atoms, 18 k-points, cell with vacuum, 5 steps): 2.0 min on 16 vCPUs (Intel Xeon).", "r²SCAN single point (55 atoms, 45 k-points, cell with vacuum): 64 s on 16 vCPUs (Intel Xeon).", "Together these used 4.6 vCPU-hours.", "These runs were for 4 cuts of its faces together."]}}